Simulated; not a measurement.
{"formula": "In6IrO12", "space_group": "R-3", "property": "barrier to an ion's migration", "of": {"ion": "In", "charge": 3, "mechanism": "vacancy", "path": "the easiest"}, "method": {"name": "r²SCAN in a supercell, on paths from nudged elastic bands in the learned potential PET-OMat", "program": "The DFT code, with UPET 0.3.1 and ASE 3.30 for the paths", "known_error": ""}, "notes": ["The barrier is the least energy, above the lowest form of one isolated vacancy, at which the hops that were found join into an endless path. The energy to make the vacancy, its binding to other defects, and zero-point motion are left out.", "The supercell has 76 atoms and repeats every 9.0 Å, with the crystal's lattice held. The vacancy is made by removing In³⁺, against a uniform background charge, so no polaron goes with it. A real vacancy may take a lower charge than that.", "The potential's own figures come from structures that the learned potential PET-OMat relaxed and DFT didn't. The potential was trained on PBE, and has no notion of charge.", "The search follows a limited number of forms and hops, and can miss a lower path.", "Fixed settings of the search for hops, unless a run says otherwise: BFGS relaxes the defect's forms to 0.015 eV/Å or for 150 steps, whichever comes first. Each hop is first relaxed halfway along, in up to 5 of the roomiest ways past the atoms in between. Only hops that may bear on a barrier, and a few more, get a band, by one of those ways. Another way gets one only if its middle lies below that band's top, so a lower way can be missed. A band starts with 5 to 9 images between its ends, and has springs of 1 eV/Å² and the improved tangent. FIRE moves it to 0.3 eV/Å or for 25 steps, and then, with its top image climbing and looser limits for the others, to 0.04 eV/Å or for 80 steps. A band that passes a resting place is split there. A top image that hasn't settled is then moved on its own, by BFGS. A hop is given up if its ends relax to other places, if over 0.12 eV/Å is left on its top image, or if an atom jumps over 2.2 Å between images. In a larger cell BFGS relaxes each form and saddle to 0.01 eV/Å or for 110 steps, with a saddle kept from moving along its unstable mode, or along its band if none is found. It counts as lost there if its fastest atom's distance to one of its 4 nearest neighbours changes by over 0.3 Å. Any band still running 120 minutes into the search is stopped, and so is any relaxation at 180 minutes.", "Fixed settings of the denser bands in PET-OMat: up to 12 hops that still have no saddle, and may decide the easiest path or the barrier that was asked for, get such bands from two starts, and keep the lower. Those have 7 to 35 images between their ends, whatever number the run has set, and springs of 5 eV/Å². FIRE moves them whole for up to 250 steps, and only then do their top images climb, by BFGS. They are given up 220 minutes into the search, and in this potential the search's other two limits on time are 180 minutes longer than usual.", "Fixed settings of DFT's correction of a hop: it takes up to 10 quasi-Newton steps, which start from the potential's force constants and move no atom over 0.2 Å. They end once the next is predicted to change the energy by under 0.02 eV, or 0.06 after the last that is allowed, and that change is added. A saddle whose first forces reach 0.15 eV/Å (rms) is also tested by a step off it, if any step is left.", "The values leave out spin–orbit coupling.", "The remaining notes are on the crystal's structure and ground state.", "With spin–orbit coupling a gap in r²SCAN is usually too narrow, so it needn't be nearer the real one than the gap without.", "The magnetic orders were compared without spin–orbit coupling, which is strong on Ir, and can change which is lowest.", "r²SCAN can choose the wrong magnetic order, or give one to a crystal that really has none."], "caution": "Some of these results are doubtful; see the notes after them.", "structure": {"cell": {"a": 9.476, "c": 8.977}, "sites": [["In", "18f", 0.0367, 0.2514, 0.6458], ["Ir", "3a", 0, 0, 0], ["O", "18f", 0.0224, 0.2201, 0.3956], ["O", "18f", 0.0252, 0.1834, 0.8849]], "relaxed_in": "r²SCAN", "starting_structure": "a calculated one from the Alexandria database"}, "values": {"barrier_eV": 1.85, "path_crosses_the_crystal": "in all three directions", "hops_calculated_in_DFT": [{"between": "two In sites", "length_Å": 3.46, "saddle_above_the_lowest_form_eV": 1.85}], "neighbours_of_the_moving_ion": {"at_the_limiting_saddle": "3 O at 1.98 to 2.10 Å", "nearest_other_atom_there": "O at 2.36 Å", "nearest_O_there_had_they_not_moved": "1.73 to 1.96 Å", "nearest_O_when_it_is_on_its_lattice_site": "6 at 2.07 to 2.28 Å"}, "by_the_learned_potential_alone": {"barrier_without_size_correction_eV": 1.66, "energies_along_the_limiting_hop_without_size_correction_eV": [0.0, 0.13, 0.51, 1.15, 1.54, 1.66, 1.05, 0.22, 0.01], "limiting_hop_bows_by_Å": 0.7}}, "ground_state": {"method": "r²SCAN", "program": "dft", "energy_above_hull_meV_per_atom": 22, "magnetic_order": "antiferromagnetic"}, "notes_on_the_results": {"notes": ["The path that was followed crosses the crystal along c. With other hops, which only the potential followed here and puts no higher than the limiting one, a path crosses the crystal in all three directions.", "The barrier isn't corrected for the strain between the defect and its periodic copies, which is often worth 0.1 eV. The potential's correction, from a cell of 304 atoms (16.2 Å), wasn't applied, since not every form and saddle could be followed into that cell. By a sum over point charges, the charge's interaction with its copies makes the barrier too high by about 1.9 eV divided by the static permittivity, which wasn't calculated.", "The supercell's net moment is 2.0 μB with the vacancy at rest, and 0.0 at the saddle. Each was started from one pattern of spins, and other states of the spins or orbitals, which weren't searched, could shift the barrier.", "On the potential's vacancy and saddle, r²SCAN found forces of 0.56 eV/Å (rms). Relaxing them in r²SCAN moved atoms by up to 0.23 Å. That took 4 steps for the vacancy and 5 steps for the saddle.", "Of 6 candidate hops, the potential has a finished band for 5. With no correction for the cell's size, it has the limiting hop's top at 1.66 eV. The lowest hops that this calculation left to the potential are one of 3.86 Å in the ab plane, with its top at 1.32 eV; one of 3.44 Å, at 1.80 eV; one of 3.37 Å, at 2.12 eV. Those with no finished band include one of 4.00 Å, whose roughly relaxed middle lies at 2.53 eV.", "Joining hops into one network in all three directions takes 1.85 eV, by a calculation that rests partly on structures which only the potential relaxed.", "To the potential this lattice is squeezed, with a mean pressure of 6.5 GPa, which can shift its own values. PET-OMat takes no spins as input, and learned mostly from parallel ones.", "In the supercell the potential has 1.66 eV for the saddle that limits its own easiest path, and on the same structures, with no atom moved, a second potential, MACE-MPA-0, has 1.69 eV.", "The remaining notes are on the crystal's structure and ground state.", "The ground state's band edges weren't searched for again with spin–orbit coupling, so its gap with that may be too wide.", "Without a U, the gap in r²SCAN of a compound with moments on an open d shell can be several times too narrow."]}, "run_times": {"this_property": ["The learned potential PET-OMat, relaxations and nudged elastic bands for a vacancy's hops, then single points of the smaller cell in MACE-MPA-0 (75 atoms, at least 5 paths, minima and saddles relaxed again with 303 atoms): 11 min on 16 vCPUs (AMD EPYC).", "The learned potential PET-OMat, finite-difference Hessian to precondition DFT's steps, 2 runs (75 atoms): 45 to 48 s each on 4 vCPUs (AMD EPYC).", "r²SCAN single point, 12 runs (75 atoms, 4 k-points, spin-polarised, charged cell): 17 to 39 s each on 16 vCPUs, summing to 5.0 min.", "Together these used 4.4 vCPU-hours."]}}